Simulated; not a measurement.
{"material": "RhSi on GaN(0001)", "family": "contacts to nitride semiconductors", "design": {"semiconductor": "GaN", "face": "(0001)", "contact": "RhSi"}, "name": "RhSi on GaN(0001)", "semiconductor": "GaN", "semiconductor_face": "(0001)", "contact": "RhSi", "contact_structure": "FeSi type", "contact_space_group": "P2_13", "spin": "none, so any magnetic order is left out", "terminating_element": null, "segregated_element": null, "method": "Periodic cells of alternating semiconductor and contact, each with two interfaces and its own orientation of the contact, which takes the strain. The learned potential PET-MAD chose each cell's endings and arrangement. Our DFT code then relaxed all but the semiconductor's middle in r²SCAN (PAW, 480 eV). A barrier joins r²SCAN's Fermi level to the bulk's HSE06 band edges through the electrostatic potential in that middle, with spin–orbit coupling in the valence edge. It is the named face's, and the interface energy is the mean of that face's and the opposite one's. The interface energy is against the bulk semiconductor and the strained contact, whose strain energy is the learned potential's, at the chemical potentials given, which are in the middle of any range that is left free, and against the pure element for any added atoms. That with no reservoir has each cell at the potentials that favour it least, of those that the two crystals allow. A relaxation has settled once its forces are under 0.12 eV/Å and the next step promises under 0.03 eV, or once they are under 0.35 eV/Å and two steps have gained under 0.03 eV.", "check_against_measurements": {"summary": "This method failed its comparison with measurements on such contacts. Against published electron barriers of 13 contacts on GaN and AlN, it was 1.16 eV off (root mean square), though studies of n-type and p-type layers differ by more than that among themselves. Within one study, the difference between two contacts was 1.00 eV off, which is worse than the 0.42 eV of predicting none. AlGaN₂, BN, most compounds and interface energies are unchecked. That comparison came before the search was made to favour stoichiometric faces, and a rerun of most of its cases was still worse than predicting none. The calculated gaps of GaN and AlN are 3.15 and 5.61 eV, against a measured 3.43 (Liu et al., MRS Proceedings) and 6.02 (Physical Review B 82, 075208, 2010). So these values are this method's, and aren't known to be a real contact's.", "properties": {}}, "notes": ["on this polar face the barrier is rough, as the potential's slope in the semiconductor's middle is followed in a straight line to the face", "every interface is clean and at 0 K; the search lets the outer 3 to 4 Å of each crystal mix, which for a reactive metal can take up most or all of the contact, as that may be only 11 Å thick", "the search is short and can miss the lowest arrangement, and the barriers have no image lowering or band bending", "the k-mesh is shifted to leave out the zone's centre, so states at a band's very edge aren't sampled; a negative barrier means that the Fermi level lies in the band, and its size is rough", "VASP supplied the band edges' small steps from the k-mesh to the true extrema, and the spin–orbit shift", "in choosing the cells, any more or less N than a stoichiometric face has was priced at whichever end of the semiconductor's range of chemical potentials favours it least", "the search could add or remove outer atoms, so the element that meets the contact needn't be the one that usually ends this face"], "caution": "Some of these results are doubtful; see the notes after them.", "electron_barrier_eV": 0.75, "hole_barrier_eV": 2.4, "hse06_band_gap_eV": 3.15, "interface_energy_J_per_m2": 1.74, "interface_energy_with_no_reservoir_J_per_m2": 1.92, "values_are": "means over the cells", "cells_without_a_result": 0, "barrier_standard_error_eV": 0.27, "barrier_standard_error_is": "from the 0.27 eV by which such a contact's cells usually scatter", "chemical_potentials_against_the_elements_eV": {"Ga": -0.65, "N": -0.65, "Rh": -0.81, "Si": -0.81}, "cells": [{"contact_face": "(111)", "contact_strains_percent": [-3.7, -3.7], "area_angstrom2": 35.2, "formula": "Ga36N36Rh17Si18", "electron_barrier_eV": 0.75, "hole_barrier_eV": 2.4, "interface_energy_J_per_m2": 1.74, "rough_electron_barrier_at_the_opposite_face_eV": 0.75, "k_mesh": [6, 6, 1], "largest_force_eV_per_angstrom": 0.078, "relaxation_settled": true, "thickest_mixed_layer_angstrom": 2.3, "contact_atoms": 35, "contact_atoms_over_3.6_angstrom_from_the_semiconductors": 20, "structure_from_the_learned_potential": {"lattice_angstrom": [[6.377, 0.0, 0.0], [-3.188, 5.523, 0.0], [1.726, -0.764, 36.942]], "species": ["Si", "Si", "Si", "Rh", "Rh", "Rh", "Rh", "Rh", "Si", "Si", "Si", "N", "N", "N", "N", "Ga", "Ga", "Ga", "Ga", "N", "N", "N", "N", "Ga", "Ga", "Ga", "Ga", "N", "N", "N", "N", "Ga", "Ga", "Ga", "Ga", "N", "N", "N", "N", "Ga", "Ga", "Ga", "Ga", "N", "N", "N", "N", "Ga", "Ga", "Ga", "Ga", "N", "N", "N", "N", "Ga", "Ga", "Ga", "Ga", "N", "N", "N", "N", "Ga", "Ga", "Ga", "Ga", "Ga", "N", "N", "N", "Ga", "Ga", "Ga", "N", "N", "Ga", "N", "N", "Si", "Ga", "N", "Ga", "Si", "Ga", "Si", "Rh", "Rh", "Rh", "Si", "Rh", "Si", "Si", "Si", "Rh", "Rh", "Rh", "Si", "Rh", "Si", "Si", "Si", "Rh", "Rh", "Rh", "Si", "Rh"], "cartesian_positions_angstrom": [[0.115, 3.509, -15.784], [2.236, 1.572, -15.658], [5.819, 0.698, -14.858], [2.359, 3.746, -14.932], [-1.51, 5.037, -14.736], [3.683, 1.53, -13.757], [-0.068, 2.726, -13.618], [2.843, 5.159, -12.68], [0.305, 5.131, -12.527], [1.966, 2.935, -12.515], [4.418, 3.328, -12.451], [0.013, 5.426, -10.748], [1.655, 2.722, -10.736], [-1.638, 2.863, -10.723], [6.346, 0.035, -10.61], [-0.017, 1.872, -10.143], [3.228, 1.779, -10.077], [1.637, 4.576, -10.001], [-1.631, 4.677, -9.986], [-0.003, 1.865, -8.159], [3.202, 1.818, -8.134], [1.593, 4.587, -8.076], [-1.591, 4.619, -8.068], [-0.007, 0.028, -7.46], [1.596, 2.742, -7.464], [-1.588, 2.764, -7.465], [0.009, 5.517, -7.429], [-0.002, 0.008, -5.515], [4.782, 2.761, -5.52], [0.003, 5.523, -5.498], [1.598, 2.754, -5.519], [1.6, 4.599, -4.865], [3.192, 1.842, -4.861], [-1.597, 4.604, -4.866], [0.0, 1.844, -4.862], [1.594, 4.602, -2.917], [3.188, 1.841, -2.917], [-1.594, 4.602, -2.917], [0.0, 1.841, -2.917], [0.0, 0.0, -2.277], [4.783, 2.761, -2.277], [0.0, 5.522, -2.277], [1.594, 2.761, -2.277], [0.0, 0.0, -0.32], [4.783, 2.761, -0.32], [0.0, 5.522, -0.32], [1.594, 2.761, -0.32], [1.594, 4.602, 0.32], [3.188, 1.841, 0.32], [-1.594, 4.602, 0.32], [0.0, 1.841, 0.32], [1.594, 4.602, 2.277], [3.188, 1.841, 2.277], [-1.594, 4.602, 2.277], [0.0, 1.841, 2.277], [0.0, 0.0, 2.917], [4.783, 2.761, 2.917], [0.0, 5.522, 2.917], [1.594, 2.761, 2.917], [-0.003, 0.002, 4.888], [4.785, 2.762, 4.893], [-0.006, 5.52, 4.9], [1.596, 2.757, 4.922], [1.596, 4.616, 5.476], [3.209, 1.834, 5.487], [-1.607, 4.601, 5.503], [-0.014, 1.832, 5.488], [1.606, 2.756, 7.836], [-1.629, 4.604, 7.461], [1.594, 4.608, 7.49], [-0.006, 1.836, 7.515], [-0.027, 5.494, 8.067], [-1.568, 2.795, 8.152], [-3.201, 5.522, 8.158], [3.221, 1.838, 7.523], [-0.139, 5.424, 9.984], [3.354, 1.748, 10.782], [-3.166, 5.476, 10.118], [-1.538, 2.916, 10.12], [-1.636, 4.652, 10.63], [1.464, 4.708, 10.983], [1.702, 2.743, 10.978], [-0.072, 1.784, 11.157], [1.955, 2.784, 12.894], [-1.667, 5.356, 12.88], [4.269, 0.966, 12.933], [0.039, 1.602, 13.718], [4.114, 3.187, 13.848], [0.46, 4.372, 13.752], [2.619, 4.92, 14.587], [2.551, 1.192, 14.934], [-1.193, 4.516, 15.638], [4.745, 1.815, 15.725], [0.958, 2.822, 15.698], [0.979, 5.085, 16.559], [3.191, 3.442, 16.592], [0.317, 0.669, 16.562], [2.55, 1.195, 17.452], [-0.63, 3.065, 17.668], [1.565, 3.668, 18.47], [5.172, 0.853, 18.524], [-2.246, 4.68, 18.562], [0.934, 1.446, 19.38], [-0.002, 5.246, 19.343], [3.493, 2.502, 19.297], [-0.652, 3.055, 20.29], [2.568, 4.932, 20.566]]}, "structure_relaxed_in_r2scan": {"lattice_angstrom": [[6.377, 0.0, 0.0], [-3.188, 5.523, 0.0], [1.977, -0.739, 36.952]], "species": ["Si", "Si", "Si", "Rh", "Rh", "Rh", "Rh", "Rh", "Si", "Si", "Si", "N", "N", "N", "N", "Ga", "Ga", "Ga", "Ga", "N", "N", "N", "N", "Ga", "Ga", "Ga", "Ga", "N", "N", "N", "N", "Ga", "Ga", "Ga", "Ga", "N", "N", "N", "N", "Ga", "Ga", "Ga", "Ga", "N", "N", "N", "N", "Ga", "Ga", "Ga", "Ga", "N", "N", "N", "N", "Ga", "Ga", "Ga", "Ga", "N", "N", "N", "N", "Ga", "Ga", "Ga", "Ga", "Ga", "N", "N", "N", "Ga", "Ga", "Ga", "N", "N", "Ga", "N", "N", "Si", "Ga", "N", "Ga", "Si", "Ga", "Si", "Rh", "Rh", "Rh", "Si", "Rh", "Si", "Si", "Si", "Rh", "Rh", "Rh", "Si", "Rh", "Si", "Si", "Si", "Rh", "Rh", "Rh", "Si", "Rh"], "cartesian_positions_angstrom": [[0.126, 3.437, -15.795], [2.289, 1.55, -15.683], [5.863, 0.72, -14.882], [2.374, 3.708, -14.918], [-1.514, 5.021, -14.808], [3.74, 1.507, -13.774], [-0.076, 2.758, -13.608], [2.876, 5.156, -12.688], [0.304, 5.115, -12.531], [1.96, 2.952, -12.53], [4.418, 3.319, -12.435], [0.019, 5.432, -10.738], [1.658, 2.722, -10.731], [-1.652, 2.864, -10.69], [6.343, 0.038, -10.579], [-0.022, 1.877, -10.163], [3.224, 1.777, -10.079], [1.636, 4.576, -10.006], [-1.632, 4.682, -9.988], [-0.002, 1.869, -8.148], [3.201, 1.818, -8.12], [1.593, 4.586, -8.064], [-1.591, 4.621, -8.054], [-0.007, 0.03, -7.473], [1.596, 2.741, -7.469], [-1.588, 2.765, -7.473], [0.01, 5.516, -7.433], [-0.005, 0.011, -5.511], [4.779, 2.764, -5.513], [0.002, 5.524, -5.49], [1.596, 2.756, -5.511], [1.598, 4.6, -4.873], [3.19, 1.843, -4.867], [-1.601, 4.606, -4.875], [-0.003, 1.846, -4.87], [1.594, 4.602, -2.917], [3.188, 1.841, -2.917], [-1.594, 4.602, -2.917], [0.0, 1.841, -2.917], [0.0, 0.0, -2.277], [4.783, 2.761, -2.277], [0.0, 5.522, -2.277], [1.594, 2.761, -2.277], [0.0, 0.0, -0.32], [4.783, 2.761, -0.32], [0.0, 5.522, -0.32], [1.594, 2.761, -0.32], [1.594, 4.602, 0.32], [3.188, 1.841, 0.32], [-1.594, 4.602, 0.32], [0.0, 1.841, 0.32], [1.594, 4.602, 2.277], [3.188, 1.841, 2.277], [-1.594, 4.602, 2.277], [0.0, 1.841, 2.277], [0.0, 0.0, 2.917], [4.783, 2.761, 2.917], [0.0, 5.522, 2.917], [1.594, 2.761, 2.917], [-0.042, 0.003, 4.866], [4.746, 2.76, 4.869], [-0.036, 5.527, 4.874], [1.556, 2.758, 4.871], [1.555, 4.597, 5.508], [3.148, 1.848, 5.521], [-1.641, 4.603, 5.496], [-0.041, 1.84, 5.519], [1.51, 2.757, 8.15], [-1.676, 4.602, 7.436], [1.526, 4.587, 7.457], [-0.072, 1.832, 7.478], [-0.072, 5.514, 8.05], [-1.651, 2.775, 8.11], [-3.273, 5.511, 8.108], [3.125, 1.852, 7.483], [-0.199, 5.469, 9.978], [3.108, 1.856, 10.752], [-3.231, 5.436, 10.077], [-1.664, 2.907, 10.082], [-1.692, 4.64, 10.564], [1.412, 4.57, 10.884], [1.464, 2.75, 10.093], [-0.075, 1.806, 10.956], [2.334, 2.67, 13.068], [-1.476, 5.338, 12.818], [4.48, 0.96, 12.897], [0.267, 1.594, 13.592], [4.448, 3.181, 13.89], [0.755, 4.352, 13.583], [2.891, 4.921, 14.558], [2.838, 1.168, 14.911], [-0.909, 4.501, 15.63], [5.039, 1.792, 15.722], [1.191, 2.817, 15.582], [1.268, 5.068, 16.531], [3.434, 3.397, 16.61], [0.631, 0.644, 16.532], [2.84, 1.189, 17.453], [-0.351, 3.056, 17.617], [1.829, 3.616, 18.469], [5.464, 0.835, 18.476], [-1.964, 4.643, 18.533], [1.213, 1.384, 19.372], [0.314, 5.239, 19.324], [3.785, 2.484, 19.353], [-0.361, 3.039, 20.258], [2.848, 4.899, 20.585]]}}], "notes_on_the_results": {"notes": ["in its cell the two crystals have mixed, so the interface isn't abrupt: the barrier there is that of the mixed layer found, and not of the contact's own crystal and face, and the interface energy includes the heat of that reaction, as far as this thin cell and short search let it go", "the search could add or remove atoms at the chemical potentials given, as if from a reservoir, and the interface energy includes what that gained; had the two crystals been their only source, with pure elements left over, the same cells would give 1.92 J/m², or less if those elements reacted in turn"]}, "run_times": ["structure search with the learned potential PET-MAD (107 atoms): 711 s on 16 vCPUs (AMD EPYC).", "r²SCAN relaxation in our DFT code (107 atoms): 132 s on 16 vCPUs (AMD EPYC).", "r²SCAN single point in our DFT code (107 atoms): 644 s on 16 vCPUs (AMD EPYC)."]}